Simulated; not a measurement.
{"material": "amorphous SiO₂/largely crystalline HfO₂ with an oxide layer of 75% Tc and 25% Na", "family": "dipole layers between amorphous silica and largely crystalline hafnia", "design": {"dopant": "Na", "codopant": "Tc", "share": 75}, "added_cations_1e14_per_cm2": {"Na": 1.81, "Tc": 5.44}, "method": "Learned potentials made this structure. NEP89 quenched the two films, and PET-MAD relaxed them, and then, with every mass set to 25 u, melted the middle of the stack at 5000 K, held it at 3200 K for 4.5 ps, cooled it to 1400 K in 9 ps and then to 100 K, and relaxed it. r²SCAN at 500 eV (PAW, Γ point, dipole correction) then relaxed it for up to 12 steps, towards 0.12 eV/Å. Atoms tagged 0 stayed where the potentials put them, and those tagged 2 moved as one body. The undoped stacks' and crystalline oxides' values were calculated beforehand in the DFT code, with the same PAW files. A threshold shift is the vacuum step of a blank, which is the same stack with a layer of HfO₂, less this stack's. In trials with Tc alone, no chain of bonds joined the silica to the hafnia in 8 of 11 cells. The shift of such a cell is that of two separate faces with the oxide between them, and not of a bonded gate stack.", "check_against_measurements": "This method missed its check: for six elements, differences between mean shifts were 0.32 V off, where 0.25 was allowed and predicting no change gives 0.44. That supports a large change's direction, and not its size. The other quantities are unchecked. No measured shift was compared for Na. No measured shift was compared for Tc.", "limits": "There is no silicon channel, gate metal or fixed charge, and the layer was put at the interface by hand. The potentials have no explicit long-range electrostatics. PET-MAD's energies favour large dipoles more than r²SCAN's do, so it probably exaggerates differences between layers. The slab's free faces can set its gap. The melt's height is fixed by an assumed volume for each oxide, which the added thickness mostly repeats.", "note": "This is one small glass. Its step scatters from glass to glass by 0.6 to 1.2 V, depending on the layer, so only the mean of many is a prediction. A state's shares are as the DFT code divides it among the atoms, and another division would give other shares.", "zero_of_the_shifts": "The blank only adds HfO₂ to HfO₂, which should shift nothing, yet its vacuum step lies 0.26 ± 0.05 V from that of the stack with no layer, for an unknown cause. So the zero of these shifts is unsure by about that much, and those from the blank were mostly more negative than the measured ones.", "r2SCAN": {"vacuum_step_hafnia_less_silica_eV": -1.956, "slab_gap_eV": 0.408, "highest_filled_state_shares": {"O": 0.93, "Si": 0.06, "Hf": 0.0, "Tc": 0.0, "Na": 0.01}, "lowest_empty_state_shares": {"O": 0.49, "Si": 0.0, "Hf": 0.03, "Tc": 0.48, "Na": 0.0}, "threshold_shift_V": 0.988, "largest_force_left_eV_per_angstrom": 0.538, "dopants": {"Na": {"effective_coordination_number": 3.91, "oxygen_bond_angstrom": 2.327, "share_of_its_oxygens_on_Si": 0.22, "share_of_its_oxygens_on_Hf": 0.44}, "Tc": {"effective_coordination_number": 3.98, "oxygen_bond_angstrom": 1.727, "share_of_its_oxygens_on_Si": 0.12, "share_of_its_oxygens_on_Hf": 0.31}}, "Si_O_Si_bridges": 46, "oxygens_on_one_Si": 4, "O_O_bonds": 0}, "structure_from_the_learned_potentials": {"cell_angstrom": [10.5, 10.5, 32.0], "elements": "O O O Si O O Si O O Si Si Si O O Si Si O Si O Si O Si Si Si O O Si O Si O O O Si Si O O Si O O Si O O Si O O O O O O O O O O Si O Si Si O O Si O O O O O O O O Si O O O O Hf Hf O O O O O O O O Hf Hf O O Hf O O O Hf O O O O Hf Hf O O O O Hf O Hf O O O Hf O Hf Hf O O O O O Hf Hf Hf O O O Hf Hf O O Hf O Hf O O O Hf O Hf O O O O Hf O Hf O O Tc O O O O O O O Na O O O O O O O O Na O Tc O O O Tc Tc Tc O O Tc", "tags": "011011110011110001000010000011011101011110111101000011001110011110001010212112212221211212111111112222111222212212111221122122111222221121122211111111111111111111111111111111", "positions_angstrom": [[9.99, 1.163, 5.663], [6.668, 1.454, 10.945], [5.242, 6.824, 15.069], [6.334, 0.602, 7.453], [10.095, 8.258, 9.626], [7.872, 5.414, 13.032], [8.622, 4.033, 13.348], [0.429, 9.353, 11.707], [8.33, 4.993, 8.156], [7.31, 4.896, 9.42], [0.136, 1.562, 9.512], [4.299, 8.255, 10.176], [8.229, 9.659, 11.013], [0.675, 2.639, 10.58], [10.016, 8.405, 8.044], [2.273, 7.023, 7.273], [2.165, 5.665, 6.375], [7.645, 6.633, 12.003], [5.89, 4.426, 8.739], [10.462, 2.546, 6.452], [2.137, 4.033, 8.444], [7.879, 7.685, 6.23], [4.521, 5.283, 11.446], [8.198, 4.75, 6.539], [9.816, 9.944, 7.543], [5.176, 10.099, 6.901], [4.969, 8.501, 7.123], [7.59, 0.715, 6.435], [6.833, 2.979, 11.448], [7.303, 6.17, 10.444], [8.616, 7.689, 7.667], [5.603, 4.052, 11.556], [0.73, 3.901, 11.541], [9.566, 8.722, 11.09], [2.608, 6.528, 8.798], [7.827, 3.676, 10.358], [9.007, 10.452, 6.218], [9.939, 4.034, 12.445], [3.374, 4.584, 10.581], [7.722, 0.462, 10.194], [2.777, 10.479, 12.017], [3.49, 7.952, 6.679], [4.984, 7.181, 13.487], [9.025, 7.468, 11.95], [9.118, 1.212, 9.902], [4.061, 8.48, 13.315], [8.546, 9.016, 5.466], [1.957, 3.686, 12.619], [6.987, 0.029, 8.818], [0.841, 7.789, 7.322], [8.214, 6.169, 5.696], [1.482, 3.083, 6.092], [2.694, 8.678, 10.176], [4.289, 9.955, 12.516], [6.249, 7.796, 6.385], [5.566, 3.624, 7.34], [2.25, 5.156, 9.591], [6.405, 7.4, 12.711], [1.199, 0.331, 9.71], [2.477, 4.132, 6.86], [10.492, 2.224, 8.035], [3.936, 3.293, 14.713], [4.635, 6.741, 10.709], [4.986, 9.393, 11.098], [4.274, 5.781, 12.977], [5.664, 2.043, 7.653], [4.088, 3.887, 6.712], [4.992, 8.235, 8.712], [1.788, 9.845, 10.906], [6.736, 4.058, 6.292], [0.949, 5.204, 10.575], [9.41, 3.754, 6.109], [3.561, 0.448, 24.52], [1.099, 9.262, 21.266], [2.148, 5.704, 25.005], [5.194, 7.382, 20.786], [8.822, 6.156, 15.966], [8.769, 2.206, 26.484], [8.771, 9.202, 26.486], [2.401, 5.746, 22.848], [1.033, 0.455, 24.72], [6.284, 3.956, 24.72], [0.711, 9.205, 26.532], [6.451, 9.118, 20.986], [10.065, 0.454, 26.112], [0.15, 0.664, 21.483], [4.56, 2.169, 18.96], [2.149, 9.204, 25.005], [8.044, 10.319, 20.675], [8.77, 5.706, 26.487], [9.012, 3.786, 14.874], [8.861, 4.014, 22.435], [0.761, 2.045, 18.976], [10.169, 3.211, 21.14], [7.6, 5.72, 22.883], [10.428, 7.599, 20.806], [3.814, 7.474, 22.361], [6.405, 5.807, 21.183], [8.812, 7.449, 24.527], [3.519, 9.202, 26.478], [8.813, 0.45, 24.529], [0.711, 2.205, 26.533], [1.149, 5.888, 21.055], [4.943, 9.215, 22.483], [9.396, 3.882, 19.24], [6.285, 0.457, 24.719], [3.56, 3.952, 24.522], [1.032, 3.954, 24.717], [4.812, 7.454, 26.107], [2.356, 4.048, 20.89], [7.401, 9.205, 25.012], [2.147, 2.205, 25.004], [2.426, 9.246, 22.857], [5.959, 2.205, 26.533], [4.941, 5.709, 22.637], [0.804, 9.656, 19.125], [2.608, 0.449, 20.83], [4.812, 0.453, 26.105], [10.065, 3.954, 26.111], [1.43, 2.161, 21.036], [2.347, 2.229, 22.868], [1.034, 7.454, 24.719], [6.286, 7.456, 24.722], [3.725, 4.09, 22.398], [4.812, 3.954, 26.106], [5.959, 5.704, 26.534], [0.042, 0.39, 16.754], [8.864, 0.307, 22.358], [2.408, 7.519, 20.91], [7.399, 2.206, 25.012], [3.518, 2.202, 26.475], [3.52, 5.706, 26.476], [0.712, 5.703, 26.531], [10.065, 7.454, 26.111], [3.958, 5.229, 17.096], [9.057, 7.462, 22.378], [3.562, 7.45, 24.52], [6.146, 9.186, 16.105], [7.993, 4.517, 20.689], [8.81, 3.953, 24.529], [7.4, 5.705, 25.014], [5.959, 9.207, 26.533], [3.857, 0.418, 22.406], [7.717, 7.41, 20.83], [5.44, 0.534, 20.903], [6.96, 9.806, 17.445], [5.271, 4.095, 20.704], [3.605, 7.917, 17.19], [9.388, 3.318, 17.291], [2.647, 0.483, 17.481], [8.507, 9.095, 17.566], [5.061, 0.504, 13.354], [6.023, 6.812, 17.877], [9.221, 7.278, 18.78], [1.426, 2.284, 15.087], [4.776, 2.314, 22.184], [0.238, 5.251, 19.377], [7.084, 0.986, 17.186], [8.162, 5.186, 18.256], [10.158, 9.133, 22.728], [6.068, 9.415, 18.922], [6.719, 4.289, 16.121], [5.853, 1.853, 14.801], [7.561, 2.87, 12.907], [8.337, 4.627, 16.488], [7.164, 2.312, 19.757], [7.996, 2.18, 22.818], [1.801, 4.968, 15.184], [1.074, 0.518, 18.05], [5.56, 2.269, 20.289], [4.704, 6.705, 16.815], [7.593, 9.126, 22.873], [10.173, 5.659, 22.448], [2.292, 3.556, 14.421]]}, "structure_after_r2SCAN": {"cell_angstrom": [10.5, 10.5, 32.0], "elements": "O O O Si O O Si O O Si Si Si O O Si Si O Si O Si O Si Si Si O O Si O Si O O O Si Si O O Si O O Si O O Si O O O O O O O O O O Si O Si Si O O Si O O O O O O O O Si O O O O Hf Hf O O O O O O O O Hf Hf O O Hf O O O Hf O O O O Hf Hf O O O O Hf O Hf O O O Hf O Hf Hf O O O O O Hf Hf Hf O O O Hf Hf O O Hf O Hf O O O Hf O Hf O O O O Hf O Hf O O Tc O O O O O O O Na O O O O O O O O Na O Tc O O O Tc Tc Tc O O Tc", "tags": "011011110011110001000010000011011101011110111101000011001110011110001010212112212221211212111111112222111222212212111221122122111222221121122211111111111111111111111111111111", "positions_angstrom": [[9.99, 1.163, 5.663], [6.67, 1.462, 10.912], [5.316, 6.906, 15.135], [6.334, 0.602, 7.453], [10.108, 8.26, 9.624], [7.845, 5.384, 12.878], [8.577, 4.039, 13.313], [0.436, 9.361, 11.7], [8.33, 4.993, 8.156], [7.31, 4.896, 9.42], [0.151, 1.581, 9.522], [4.303, 8.275, 10.173], [8.24, 9.664, 11.002], [0.704, 2.635, 10.624], [10.016, 8.405, 8.044], [2.273, 7.023, 7.273], [2.165, 5.665, 6.375], [7.645, 6.67, 11.945], [5.89, 4.426, 8.739], [10.462, 2.546, 6.452], [2.137, 4.033, 8.444], [7.879, 7.685, 6.23], [4.541, 5.318, 11.444], [8.198, 4.75, 6.539], [9.816, 9.944, 7.543], [5.176, 10.099, 6.901], [4.969, 8.501, 7.123], [7.59, 0.715, 6.435], [6.818, 2.98, 11.424], [7.28, 6.208, 10.397], [8.616, 7.689, 7.667], [5.586, 4.047, 11.538], [0.738, 3.909, 11.576], [9.577, 8.732, 11.08], [2.608, 6.528, 8.798], [7.837, 3.698, 10.374], [9.007, 10.452, 6.218], [9.968, 3.969, 12.532], [3.367, 4.635, 10.6], [7.735, 0.468, 10.182], [2.776, 10.47, 12.026], [3.49, 7.952, 6.679], [5.046, 7.224, 13.526], [9.045, 7.467, 11.928], [9.132, 1.231, 9.917], [4.115, 8.512, 13.341], [8.546, 9.016, 5.466], [1.988, 3.82, 12.673], [6.987, 0.029, 8.818], [0.841, 7.789, 7.322], [8.214, 6.169, 5.696], [1.482, 3.083, 6.092], [2.697, 8.689, 10.17], [4.301, 9.981, 12.51], [6.249, 7.796, 6.385], [5.566, 3.624, 7.34], [2.234, 5.161, 9.591], [6.452, 7.441, 12.726], [1.21, 0.348, 9.713], [2.477, 4.132, 6.86], [10.492, 2.224, 8.035], [4.051, 3.571, 14.741], [4.647, 6.774, 10.725], [4.989, 9.411, 11.094], [4.356, 5.81, 12.995], [5.664, 2.043, 7.653], [4.088, 3.887, 6.712], [4.992, 8.235, 8.712], [1.797, 9.856, 10.903], [6.736, 4.058, 6.292], [0.929, 5.197, 10.583], [9.41, 3.754, 6.109], [3.947, 1.417, 24.223], [1.459, 10.234, 20.994], [2.535, 6.674, 24.708], [5.55, 8.411, 20.512], [8.728, 6.526, 15.245], [9.156, 3.176, 26.187], [9.158, 10.171, 26.188], [2.794, 6.706, 22.57], [1.42, 1.425, 24.422], [6.671, 4.926, 24.423], [1.098, 10.175, 26.234], [6.836, 10.098, 20.733], [10.452, 1.424, 25.815], [0.516, 1.66, 21.212], [4.698, 3.119, 18.737], [2.536, 10.174, 24.708], [8.376, 11.355, 20.403], [9.157, 6.676, 26.19], [8.774, 3.947, 14.898], [9.191, 5.005, 22.104], [1.22, 2.954, 18.658], [10.559, 4.217, 20.836], [7.94, 6.671, 22.537], [10.811, 8.548, 20.54], [4.204, 8.45, 22.072], [6.742, 6.799, 20.743], [9.199, 8.419, 24.23], [3.906, 10.172, 26.181], [9.2, 1.42, 24.232], [1.097, 3.175, 26.236], [1.548, 6.853, 20.799], [5.323, 10.198, 22.24], [9.842, 4.947, 18.943], [6.672, 1.427, 24.422], [3.946, 4.921, 24.224], [1.418, 4.924, 24.42], [5.199, 8.424, 25.809], [2.745, 5.005, 20.619], [7.787, 10.175, 24.715], [2.534, 3.175, 24.707], [2.796, 10.219, 22.576], [6.345, 3.174, 26.236], [5.319, 6.668, 22.264], [1.068, 10.587, 18.861], [2.953, 1.385, 20.544], [5.199, 1.423, 25.808], [10.452, 4.924, 25.814], [1.807, 3.124, 20.718], [2.73, 3.182, 22.561], [1.421, 8.424, 24.422], [6.672, 8.426, 24.424], [4.115, 5.04, 22.102], [5.199, 4.924, 25.809], [6.346, 6.674, 26.237], [0.044, 1.289, 16.619], [9.237, 1.295, 22.07], [2.784, 8.493, 20.642], [7.786, 3.175, 24.714], [3.904, 3.172, 26.178], [3.906, 6.676, 26.179], [1.099, 6.673, 26.234], [10.451, 8.423, 25.814], [4.06, 5.429, 17.227], [9.42, 8.416, 22.073], [3.948, 8.42, 24.223], [6.262, 9.231, 16.04], [8.354, 5.485, 20.303], [9.196, 4.923, 24.232], [7.786, 6.675, 24.716], [6.346, 10.176, 26.236], [4.212, 1.373, 22.112], [8.079, 8.392, 20.538], [5.726, 1.458, 20.538], [7.206, 10.225, 17.022], [5.607, 5.014, 20.392], [3.774, 8.078, 17.195], [9.576, 4.047, 17.203], [2.748, 1.203, 16.945], [8.803, 9.631, 17.066], [5.065, 0.569, 13.293], [6.09, 6.994, 18.16], [10.054, 8.262, 18.344], [1.435, 3.153, 15.378], [5.18, 3.248, 21.912], [0.759, 6.255, 19.058], [7.161, 1.309, 16.399], [8.784, 6.279, 17.794], [10.518, 10.106, 22.429], [6.526, 10.192, 18.641], [6.792, 4.966, 16.479], [5.907, 2.026, 14.554], [7.54, 2.854, 12.888], [8.452, 5.247, 16.281], [7.371, 3.221, 19.311], [8.367, 3.165, 22.523], [2.236, 5.683, 14.889], [1.283, 1.408, 17.717], [5.826, 3.204, 19.963], [4.886, 6.854, 16.927], [7.975, 10.097, 22.583], [10.534, 6.614, 22.162], [2.469, 4.079, 14.424]]}, "run_times": ["melt and quench of 2 cells with the learned potential PET-MAD, 64 runs (174 atoms): 2,402 to 5,936 s each on 4 vCPUs (AMD EPYC, Intel Xeon).", "r²SCAN relaxation, 128 runs (174 atoms): 200 to 1,229 s each on 16 vCPUs (AMD EPYC, Intel Xeon).", "HSE06 single point, 3 runs (174 atoms): 1,116 to 1,695 s each on 16 vCPUs (Intel Xeon)."]}